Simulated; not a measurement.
{"formula": "Bi3InSn2Se8", "space_group": "C2/m", "property": "point defect", "of": {"defect": "Zr on In's site"}, "method": {"name": "r²SCAN+rVV10 supercell at one k-point, searched from several starting structures in PBEsol, corrected for its size, and set against HSE06's band edges", "program": "VASP 6.6.1, with our DFT code for the band edges and the permittivity, and pydefect 0.10.1 for the correction", "known_error": "Twenty donors' levels were 0.15 eV from measured ones on average, but the seven deeper than 0.1 eV were 0.4 off and the worst 1.4; formation energies were 0.5 eV off for Schottky and Frenkel pairs, nearly all in halides, and a like calculation of neutral oxygen vacancies was 0.8 eV off."}, "notes": ["Charges from +1 to −1 were calculated, in a supercell of 70 atoms whose images lie 12.4 Å apart. There, at one mean-value k-point, away from Γ, VASP relaxed ten defect structures with PBEsol, and then, with r²SCAN+rVV10, the best at each charge that the defect held. A relaxation stops, often at its first step in the second functional, once it is predicted to gain under 4 meV more in the first or 8 meV in the second, and that gain is counted. One that runs out of steps may have up to 50 meV left. The size correction (after Kumagai and Oba) uses a static permittivity of 26 to 69 by axis.", "Only the nearest neighbours are listed, so longer bonds may be left out.", "The remaining notes are on the crystal's structure and ground state.", "Without spin–orbit coupling, the gap in r²SCAN+rVV10 of a compound of Pb, Bi or Po can be far wider than the real one, as it is in PbTe and Bi₂Te₃.", "With spin–orbit coupling a gap in r²SCAN+rVV10 is usually too narrow, so it needn't be nearer the real one than the gap without."], "caution": "Some of these results are doubtful; see the notes after them.", "values": {"host_band_gap_eV": 0.65, "stable_charges": [1, 0], "transition_levels": [{"charges": "+1/0", "above_valence_band_eV": 0.65, "below_conduction_band_eV": 0.0, "kind": "shallow donor"}], "formation_energy_with_fermi_level_at_valence_band_top_eV": {"+1": -0.32, "0": 0.33}, "formation_energy_with_fermi_level_in_mid_gap_eV": 0.0, "growth_for_these_energies": {"favours_the_defect": "most", "chemical_potentials_from_elements_at_0_K_eV": {"Zr": -3.48, "In": -0.76}, "in_equilibrium_with": ["the phases into which the crystal would decompose, in its place", "solid Bi₂Se₃ from the Materials Project", "solid SnSe from the Materials Project", "solid In₂Se₃ (structure by analogy)", "solid BiIn₂Se₄ (structure by analogy)", "solid ZrSnSe₃ (structure by analogy)"]}}, "structure": {"cell": {"a": 13.636, "b": 4.123, "c": 15.429, "beta": 114.09}, "sites": [["Bi", "2a", 0, 0, 0], ["Bi", "4i", 0.3495, 0, 0.1396], ["In", "2d", 0, 0.5, 0.5], ["Sn", "4i", 0.2819, 0, 0.6428], ["Se", "4i", 0.0028, 0, 0.1918], ["Se", "4i", 0.1184, 0, 0.4648], ["Se", "4i", 0.3354, 0, 0.9365], ["Se", "4i", 0.3397, 0, 0.3209]], "relaxed_in": "r²SCAN+rVV10", "starting_structure": "a calculated one from the Open Quantum Materials Database"}, "ground_state": {"method": "r²SCAN+rVV10", "program": "our DFT code", "energy_above_hull_meV_per_atom": 8, "magnetic_order": "none"}, "notes_on_the_results": {"notes": ["Aligned by the mean electrostatic potential, HSE06's valence-band top lies 0.14 eV below r²SCAN+rVV10's, and its conduction-band bottom 0.05 eV above r²SCAN+rVV10's, whose gap is 0.46 eV with the supercell's settings. Spin–orbit coupling is left out, and may narrow that gap by up to about 1 eV. Unless it is said below, a deep level stays put while those edges move, so its depth changes by that edge's shift.", "The level (+1/0) is shallow: no deeper state of its electron was found by a search that began in PBEsol, and a hydrogen-like model with a calculated band mass of 0.18 free-electron masses binds it by under 0.01 eV.", "At a charge of +1, it has 6 Se at 2.71 to 2.75 Å, where In had 6 Se at 2.74 to 2.80 Å.", "These energies put the crystal 8 meV per atom above its competing phases of other formulas, which is within the functional's error, so it is taken as level with them, which narrows the chemical potentials' range or fixes them.", "Where Zr has a partly filled d or f shell, its levels are less sure, since r²SCAN misplaces such a shell. At a charge of −1 the extra electrons spread widely from each of the search's usual starting structures that settled in PBEsol, whose conduction band lies too low. So four distorted starting structures were relaxed again at a k-point where that band lies 0.22 eV higher. None gave a settled structure with those electrons localised in the gap. A DX centre isn't ruled out.", "With the Fermi level less than 0.32 eV above the valence-band top its energy is below zero, so it would form until it had pushed the Fermi level back.", "The remaining notes are on the crystal's structure and ground state.", "Spin–orbit coupling takes the ground state's density of states at the Fermi level from 0.00 to 0.03 per eV per atom."]}, "run_times": {"this_property": ["Our DFT code, r²SCAN single point (14 atoms, 36 k-points): 12 s on 4 vCPUs (AMD EPYC).", "Our DFT code, r²SCAN single point (14 atoms, 135 k-points): 10 s on 16 vCPUs (Intel Xeon).", "Our DFT code, r²SCAN single point with band energies, 3 runs (14 atoms, 80 k-points): from 26 s (bands at 10 k-points) to 75 s (bands at 98 k-points) on 4 vCPUs (Intel Xeon), summing to 2.2 min.", "Our DFT code, r²SCAN single point with band energies, 3 runs (14 atoms): from 7 s (64 k-points, bands at 4 k-points) to 15 s (80 k-points, bands at 10 k-points) on 16 vCPUs, summing to 32 s.", "Our DFT code, HSE06 single point with band energies (14 atoms, 40 k-points, bands at 4 k-points): 3.2 min on 32 vCPUs (AMD EPYC).", "Our DFT code, r²SCAN DFPT Γ-point phonons, permittivity and Born charges with their ground state (14 atoms, 135 k-points, 270-point k-mesh for the density and further k-points of its own for the field's response): 5.9 min on 16 vCPUs (AMD EPYC).", "pydefect, finite-size charge corrections, 10 runs: 2 to 4 s each on 4 vCPUs (AMD EPYC), summing to 23 s.", "Its runs, timed or not, include those on the perfect crystal, and any on an element, but not those behind its hull of competing phases."]}}